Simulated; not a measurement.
{"formula": "CuFeSe4", "space_group": "P2_1/c", "property": "magnetic moments under pressure", "method": {"name": "r²SCAN, from cells of slightly less and more volume with the shape and atoms relaxed, at 0 K", "program": "dft", "known_error": "In our tests of r²SCAN on three strongly magnetic metals, the net moment's fall with pressure was within 12% of the measured one in two of them, but three times too small in YFe₂, and in 29 crystals whose d ln m/d ln V was 1 or more, another meta-GGA found no magnetic order in half, and typically differed by a factor of two in the rest."}, "notes": ["The remaining notes are on the crystal's structure and ground state.", "Without a U, r²SCAN can turn an insulating sulfide or selenide with moments into a metal, as r²SCAN did GaV₄S₈ in our tests, though most such metals had no gap in HSE06 either.", "r²SCAN can give a metal moments that are too large, or that the real one lacks, and can choose the wrong order."], "caution": "Some of these results are doubtful; see the notes after them.", "structure": {"cell": {"a": 6.18, "b": 6.101, "c": 6.124, "beta": 90.17}, "sites": [["Cu", "2a", 0, 0, 0], ["Fe", "2d", 0.5, 0, 0.5], ["Se", "4e", 0.1117, 0.1106, 0.3891], ["Se", "4e", 0.3965, 0.6194, 0.383]], "relaxed_in": "r²SCAN", "starting_structure": "a guess, made by putting other elements into another crystal's structure, and relaxing or resizing it with learned potentials"}, "values": {"log_moment_slope_with_log_volume": 0.68, "hydrostatic_bulk_modulus_GPa": 64.7}, "ground_state": {"method": "r²SCAN", "program": "dft", "energy_above_hull_meV_per_atom": 52, "magnetic_order": "antiferromagnetic"}, "notes_on_the_results": {"notes": ["With 2% less and more volume (steps of 0.02 in ln V), and the shape and atoms relaxed, in the same magnetic order, the pressure changes by +1.34 and −1.25 GPa, which is a bulk modulus of 64.7 GPa. Each 1% of volume changes a by 0.41%, b by 0.30% and c by 0.30%, and the angles too.", "The integral of the spin density's size, which is 0.61 μB per atom, changes by −1.46% when squeezed and by +1.27% when stretched, so d ln m/d ln V is 0.68.", "Its elastic constants didn't settle whether the structure is mechanically stable, and these results are for it with its symmetry kept."]}, "run_times": {"this_property": ["r²SCAN relaxation in a fixed cell, 7 runs (12 atoms, 392 k-points, spin-polarised): from 73 s to 3.3 min (both of those: 3 steps) on 16 vCPUs, summing to 13 min."]}}